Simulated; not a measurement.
{"material": "amorphous Ga₃₇Mg₂₉In₂₈Sn₆ oxide", "nominal_atomic_percent": {"Ga": 15.51, "In": 11.74, "Mg": 12.16, "O": 58.07, "Sn": 2.52}, "how_its_cells_were_made": "The learned potential PET-MAD-S 1.6 cooled 6 melts of about 99 atoms (starting temperature 3100 to 3800 K) at 67 to 83 K/ps, with its pressure corrected to DFT's, to 45% of their starting temperature, and then to 300 K in a few ps. VASP, in r²SCAN+rVV10 without spin, then relaxed each glass's atoms and volume at 0 K. Springs kept the hot anions from pairing. So fast a quench leaves more disorder than a real glass has, and the composition may really crystallise or unmix.", "cell": "Number 2 of 6. One cell's values scatter about the glass's.", "atoms_in_the_cell": {"Ga": 15, "In": 11, "Mg": 12, "O": 57, "Sn": 3}, "structure": {"method": "A learned potential's quench, last relaxed in r²SCAN+rVV10 by our DFT code.", "cubic_cell_side_angstrom": 10.713, "positions_angstrom": {"Ga": [[4.7, 0.99, 5.59], [0.96, 6.75, 0.41], [2.9, 8.03, 7.09], [6.77, 9.09, 9.05], [8.15, 9.06, 4.18], [10.55, 9.28, 6.56], [5.62, 8.88, 6.22], [2.99, 5.7, 5.11], [0.54, 5.65, 2.97], [1.68, 0.01, 1.91], [5.56, 0.85, 0.2], [9.53, 1.78, 9.64], [9.16, 3.72, 7.5], [3.56, 3.2, 7.74], [4.58, 10.44, 2.51]], "In": [[6.42, 3.07, 9.2], [1.09, 9.75, 9.63], [5.68, 6.46, 4.19], [9.46, 9.85, 1.23], [1.12, 5.0, 7.88], [6.16, 3.74, 5.8], [7.99, 0.79, 6.69], [6.92, 6.1, 9.59], [8.82, 4.07, 4.34], [5.68, 4.04, 1.76], [8.6, 6.7, 6.46]], "Mg": [[3.84, 0.26, 8.54], [6.61, 8.61, 1.08], [9.37, 7.78, 9.58], [10.27, 0.83, 4.29], [1.41, 3.06, 4.69], [2.36, 10.22, 4.99], [1.2, 1.62, 7.15], [10.31, 2.4, 1.75], [3.69, 5.15, 10.52], [9.73, 4.86, 10.49], [8.33, 6.51, 2.1], [3.98, 8.59, 10.34]], "O": [[5.21, 4.0, 7.65], [1.1, 7.33, 2.48], [6.44, 5.91, 2.35], [8.36, 2.94, 6.06], [9.33, 8.36, 5.45], [10.0, 5.17, 6.66], [8.05, 0.19, 4.47], [4.66, 7.48, 6.8], [6.8, 9.78, 7.31], [1.99, 3.53, 6.66], [6.15, 1.73, 6.31], [6.51, 2.28, 0.96], [8.21, 8.47, 2.44], [3.52, 1.48, 6.98], [4.62, 1.99, 9.56], [4.72, 8.63, 1.76], [0.17, 10.27, 2.84], [6.55, 8.29, 4.74], [10.05, 0.35, 6.4], [0.25, 6.03, 9.42], [7.89, 1.57, 8.72], [4.2, 9.97, 5.75], [5.75, 7.74, 10.02], [2.1, 1.02, 9.24], [10.68, 8.31, 0.22], [2.94, 9.04, 8.65], [9.48, 5.78, 3.47], [1.45, 1.78, 1.43], [5.64, 4.71, 10.39], [5.18, 1.0, 3.77], [8.52, 6.33, 0.19], [10.35, 2.82, 3.73], [8.01, 9.18, 10.41], [2.67, 3.93, 9.29], [7.86, 7.41, 8.23], [3.65, 3.78, 1.23], [8.9, 1.05, 2.1], [6.35, 10.52, 1.72], [2.32, 9.46, 0.7], [0.42, 5.11, 1.21], [1.68, 4.87, 4.14], [9.43, 3.06, 0.18], [2.32, 6.29, 6.74], [3.94, 0.86, 1.14], [6.96, 3.24, 3.55], [3.64, 7.08, 3.97], [8.0, 4.44, 8.72], [10.48, 8.79, 8.28], [1.45, 1.19, 5.1], [5.31, 10.2, 9.7], [2.89, 9.91, 3.18], [10.3, 0.31, 10.38], [7.3, 5.49, 5.36], [4.57, 4.73, 4.83], [10.49, 2.7, 8.23], [1.58, 8.92, 6.09], [2.88, 6.86, 0.38]], "Sn": [[2.85, 2.29, 0.06], [2.92, 7.96, 2.28], [7.13, 1.32, 2.87]]}}, "density": {"method": "The volume that VASP's r²SCAN+rVV10 gave after the learned potential's quench.", "known_error": "It was 4% from the measured density (root mean square) in 45 oxide glasses and dense films.", "g_per_cm3": 5.23}, "thermal_conductivity": {"method": "Calculated by the harmonic theory of Allen and Feldman, in r²SCAN+rVV10 without spin, by our plane-wave PAW DFT code. That relaxed the cell's atoms again at its volume, to 0.003 eV/Å, and found its force constants by perturbation theory, at 500 eV and Γ. They were interpolated to 4×4×4 wavevectors, with the long-ranged forces of the Born charges. A mode's diffusivity sums its couplings to the others by the heat flux, and we gave that sum's delta function a Gaussian's standard deviation of 1.1 meV, which is four spacings of the lower half of the modes. The modes have Bose–Einstein statistics, and the structure is frozen at every temperature. Anharmonicity, the long free paths of sound waves, any electrons' heat and a film's interfaces are left out.", "known_error": "It usually reads low, and it failed its check on films. For about 55 bulk oxide glasses at room temperature, it gave a median 0.8 of the measured value, and 0.65 to 1.1 for eight in ten. About a quarter of those were measured as diffusivities, which we multiplied by our own heat capacities. For 19 oxide and nitride films the median was 0.8 too, but that range was 0.5 to 1.6, and it predicted the changes between one laboratory's films no better than assuming none. In–Zn and In–Ga–Zn oxides read 0.45 to 0.75, and no oxide of Hf or Zr could be checked. Other temperatures are nearly unchecked, and the cold values can be much lower still, as Si₃N₄'s was at 100 K.", "cautions": ["Some of these results are doubtful; see the notes after them."], "at_300_k_w_per_m_k": 0.813, "along_x_y_and_z_at_300_k_w_per_m_k": [0.86, 0.819, 0.76], "by_temperature_w_per_m_k": {"100 K": 0.434, "150 K": 0.587, "200 K": 0.692, "250 K": 0.763, "300 K": 0.813, "400 K": 0.874, "500 K": 0.907, "600 K": 0.927}, "notes_on_the_results": {"cautions": ["In this cell, the Bragg reflections are near or over our limit for a glass, so there may be some crystalline order."]}}, "dielectric_response": {"method": "Perturbation theory in r²SCAN+rVV10 by our DFT code, on a shifted 2×2×2 mesh, with the ions' part from the harmonic modes at Γ. One soft mode can dominate that part in a cell.", "known_error": "These weren't themselves checked against measurements. In 356 oxide cells both constants were a median 2% above those of a method in VASP, whose static constant erred by about 25% against measured oxides. That one was 1.6 to 1.8 times too high for five of nine films with much La or Zr, and only 0.4 to 0.6 of the four highest measured constants, those of Nb₂O₅, SrTa₂O₆, LaLuO₃ and a bismuth borate.", "electronic_dielectric_constant": 3.68, "static_dielectric_constant": 15.6, "mean_born_charges_e": {"Ga": 2.81, "In": 3.18, "Mg": 2.04, "O": -1.99, "Sn": 3.91}}, "run_times": ["r²SCAN+rVV10 relaxation, perturbation theory with a field and Allen–Feldman sums in our DFT code (98 atoms): 703 s on 16 vCPUs (AMD EPYC)."]}